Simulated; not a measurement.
{"formula": "La", "space_group": "P6_3/mmc", "property": "the thermal expansion, the Grüneisen parameter, and the volume and bulk modulus when warm", "method": {"name": "quasi-harmonic phonons, starting from the crystal as relaxed in r²SCAN", "program": "The DFT code; the learned potential PET-MAD; the learned potential PET-OMat", "settings": {"functional": "PBEsol", "axes": false}, "run_in": "PBEsol", "in_general": "Phonons at a few wavevectors are calculated with the crystal pulled and pushed, after relaxing it in the chosen functional. Grüneisen's relation gives the expansion, at the volume of 0 K. Further anharmonicity and magnetic disorder are left out. For 50 simple crystals at 300 K, PBEsol and r²SCAN were typically 5–10% off measurement, and one time in ten a quarter off (Adachi, 2009; Corruccini and Gniewek, 1961; others). The DFT code gives the forces and stresses. Our own scripts take the compliance and the phonons by finite differences, and sum over the modes. Learned potentials, on structures that they relaxed, usually guide the choice of wavevectors and swelling."}, "caution": "Some of these results are doubtful; see the notes after them.", "values": {"mean_linear_thermal_expansion_at_300_K_by_PBEsol_in_10⁻⁶/K": null, "mean_linear_thermal_expansion_from_300_to_1000_K_by_PBEsol_in_10⁻⁶/K": null, "mean_Grüneisen_parameter_at_300_K_by_PBEsol": null, "thermal_pressure_coefficient_at_300_K_by_PBEsol_in_MPa/K": null, "Reuss_bulk_modulus_at_300_K_by_PBEsol_in_GPa": null, "heat_capacity_at_constant_pressure_at_300_K_by_PBEsol_in_J/(K·mol_of_atoms)": null, "volume_at_300_K_with_vibrations_by_PBEsol_in_Å³_per_atom": null, "mean_linear_thermal_expansion_at_300_K_in_the_full_quasi-harmonic_approximation_by_PBEsol_in_10⁻⁶/K": null, "share_of_the_positive_part_of_the_expansion_at_300_K_that_modes_with_a_negative_Grüneisen_parameter_cancel_by_PBEsol_in_%": null}, "structure": {"cell": {"a": 3.781, "c": 12.035}, "sites": [["La", "2a", 0, 0, 0], ["La", "2c", "1/3", "2/3", 0.25]], "relaxed_in": "r²SCAN", "starting_structure": "a measured one from the Crystallography Open Database"}, "notes_on_the_results": {"notes": ["Thermal expansion, quasi-harmonic to first order, in the DFT code with PBEsol, after relaxing the crystal again in that method, to 33.94 Å³ per atom (9% less than in r²SCAN). The expansion isn't settled, since its modes vary too much over the zone: a set of wavevectors and a finer one give mean linear coefficients of 3.6 and 5.2 × 10⁻⁶/K. The numbers that follow may be far off, and aren't counted as results. The phonons are frozen waves at 14 special wavevectors, in supercells of up to 24 atoms, with the crystal pulled and pushed by up to 0.8%. As a check, a set that samples the zone more coarsely (4 special wavevectors, in supercells of up to 16 atoms) gives a mean coefficient of 3.6 × 10⁻⁶/K and a mean Grüneisen parameter of 0.23. Both sets were chosen by the learned potential PET-OMat, which gives 17.1 × 10⁻⁶/K for the mean coefficient, on a structure that the potential relaxed and DFT didn't.", "Structure in PBEsol: {\"group\": \"P6_3/mmc\", \"cell\": {\"a\": 3.658, \"c\": 11.718}, \"sites\": [[\"La\", \"2a\", 0, 0, 0], [\"La\", \"2c\", \"1/3\", \"2/3\", 0.25]]} Neighbours: La1 has 12 La (6 at 3.61 and 6 at 3.66 Å) [cuboctahedron]. La2 has 12 La (6 at 3.61 and 6 at 3.66 Å) [anticuboctahedron].", "At 300 K the mean linear coefficient is 5.2 × 10⁻⁶/K. The mean coefficient is 4.9 at 200 K, 5.5 at 400 K, 5.8 at 500 K, 6.3 at 700 K, 7.0 at 1000 K and 7.7 at 1300 K, and averages 6.1 from 300 to 1000 K. The modes and the stiffness are kept as at 0 K, so a real crystal's coefficient usually rises further when hot. At 100 K these wavevectors give 4.3, which may be far off, since they stand poorly for the lowest modes.", "At 300 K the coefficient is the mean Grüneisen parameter, 0.33, times the heat capacity, 1.26 J/(K cm³), over three times the bulk modulus, 26.5 GPa by Reuss's bound, all at the volume that zero-point motion gives at 0 K. The first two multiply to the thermal pressure coefficient, by which the pressure rises at fixed volume: 0.42 MPa/K. The full quasi-harmonic approximation, which lets the crystal soften as it swells and here, as a simplification, takes each frequency as a straight line in the strain, gives 5.3 × 10⁻⁶/K, which is no surer.", "The lowest third of the modes, at 40 cm⁻¹ on average, have a Grüneisen parameter of −0.17, and add −0.9 × 10⁻⁶/K to the mean coefficient. For the middle third (61 cm⁻¹) those are 0.31 and 1.6, and for the highest (80 cm⁻¹) 0.75 and 3.8. In the coarser set of wavevectors the parameters differ from these by up to 0.21, and the frequencies by up to 4%. The electrons add 0.7 × 10⁻⁶/K to the mean coefficient.", "Modes with a negative Grüneisen parameter, which stiffen as the crystal swells, take 2.1 × 10⁻⁶/K from the mean coefficient, which is 29% of what the rest adds. In the coarser set that share is 44%. They lie at 35 cm⁻¹ on average.", "Zero-point motion changes the static crystal's volume by +0.09%, and warming to 300 K by a further +0.36%, which makes 34.09 Å³ per atom. That takes the bulk modulus from the static crystal's 26.6 GPa to 26.3. The heat capacity at 300 K is 25.8 J/(K·mol of atoms) at constant volume, and 25.9 at constant pressure. Of each, 1.1 is the electrons'.", "The calculated modes' frequencies follow, in cm⁻¹ at the volume of 0 K, with each one's Grüneisen parameter under an even pressure in brackets. At q = (0, 0, 1/6), which stands for 1.9% of the zone: 2 × 7 (0.38), 14 (1.14), 2 × 29 (−0.02), 2 × 37 (0.18), 2 × 39 (−0.45), 61 (0.97), 79 (1.02), 83 (1.68). At A, which stands for 0.9% of the zone: 4 × 20 (0.22), 4 × 39 (−0.31), 2 × 40 (0.95), 2 × 83 (1.03). At q = (1/6, 0, 1/6), which stands for 11.1% of the zone: 26 (0.31), 27 (0.36), 40 (0.17), 45 (0.62), 47 (0.21), 49 (0.73), 51 (−0.10), 54 (0.57), 63 (0.56), 65 (0.73), 76 (1.01), 76 (0.73). At q = (1/6, 0, 1/2), which stands for 5.6% of the zone: 2 × 33 (0.34), 2 × 37 (0.46), 2 × 50 (0.03), 2 × 51 (0.58), 2 × 62 (0.65), 2 × 77 (0.69). At q = (1/3, 0, 1/6), which stands for 11.1% of the zone: 37 (−0.21), 40 (0.16), 50 (0.02), 51 (0.22), 61 (0.25), 64 (0.75), 65 (0.17), 67 (−0.14), 70 (0.75), 78 (0.99), 81 (0.77), 90 (0.88). At q = (1/3, 0, 1/2), which stands for 5.6% of the zone: 2 × 42 (−0.05), 2 × 42 (−0.19), 2 × 63 (0.18), 2 × 65 (0.06), 2 × 74 (0.83), 2 × 84 (0.72). At q = (1/2, 0, 1/6), which stands for 5.6% of the zone: 28 (−2.17), 36 (−0.91), 37 (−0.48), 44 (−0.76), 59 (−0.16), 65 (0.17), 68 (−0.69), 69 (0.69), 77 (1.04), 84 (1.02), 90 (1.26), 100 (0.93). At L, which stands for 2.8% of the zone: 2 × 34 (−1.19), 2 × 36 (−0.33), 2 × 62 (−0.35), 2 × 66 (−0.32), 2 × 80 (1.38), 2 × 94 (0.91). At q = (1/6, 1/6, 1/6), which stands for 11.1% of the zone: 38 (0.17), 46 (0.71), 49 (0.09), 54 (0.55), 56 (0.53), 61 (0.47), 66 (0.46), 68 (0.82), 69 (0.51), 70 (0.36), 74 (0.56), 82 (0.56). At q = (1/6, 1/6, 1/2), which stands for 5.6% of the zone: 2 × 40 (−0.11), 2 × 50 (0.46), 2 × 60 (0.40), 2 × 66 (0.82), 2 × 70 (0.23), 2 × 77 (0.51). At q = (1/3, 1/6, 1/6), which stands for 22.2% of the zone: 32 (−1.89), 39 (−0.10), 47 (0.30), 53 (−0.39), 61 (0.42), 63 (0.40), 67 (0.52), 71 (0.57), 75 (0.54), 79 (0.99), 86 (0.71), 92 (0.77). At q = (1/3, 1/6, 1/2), which stands for 11.1% of the zone: 2 × 34 (−1.02), 2 × 51 (−0.19), 2 × 59 (0.26), 2 × 72 (0.80), 2 × 78 (0.68), 2 × 89 (0.77). At q = (1/3, 1/3, 1/6), which stands for 3.7% of the zone: 19 (−7.05), 39 (−0.47), 57 (0.47), 2 × 58 (0.09), 2 × 64 (0.69), 2 × 77 (0.92), 84 (0.50), 2 × 91 (0.81). At H, which stands for 1.9% of the zone: 2 × 31 (−1.59), 2 × 55 (−0.11), 2 × 66 (1.10), 2 × 73 (0.51), 2 × 77 (0.73), 2 × 91 (0.83). Here q is in the reciprocal axes of the conventional cell.", "In DFT the crystal is stable at the wavevectors that were calculated, near the volume that zero-point motion gives it. The electrons are smeared by 0.25 eV, which can hide an instability that comes from states near the Fermi level. The crystal is stable throughout the zone in the learned potential PET-OMat, on a structure that the potential relaxed and DFT didn't. But in the learned potential PET-MAD, which relaxes the structure in place of DFT, the crystal has an imaginary mode of 44i cm⁻¹ at rest or under a slight strain. None of the distortions that DFT tried, frozen in with nothing relaxed, lowers its energy noticeably. If it has a very soft mode after all, DFT's wavevectors miss what that adds. Left out are defects, melting and other changes of phase, and any anharmonicity beyond the modes' shift with strain."]}, "run_times": {"this_calculation": ["PBEsol single point, 29 runs: from 1 s (4 atoms, 72 k-points) to 30 s (16 atoms, 60 k-points) on 4 vCPUs (AMD EPYC), summing to 6.3 min.", "PBEsol single point, 66 runs: from 10 s (16 atoms, 60 k-points) to 62 s (24 atoms, 81 k-points) on 16 vCPUs, summing to 29 min.", "PBEsol relaxation, 2 runs (4 atoms): 7 s (300 k-points, 5 steps) and 20 s (1,944 k-points, 4 steps) on 4 vCPUs (AMD EPYC).", "The learned potential PET-MAD, relaxation, and quasi-harmonic phonons in supercells (4-atom unit cell): 28 s on 4 vCPUs (AMD EPYC).", "The learned potential PET-OMat, relaxation, and quasi-harmonic phonons in supercells (4-atom unit cell): 22 s on 4 vCPUs (AMD EPYC).", "The learned potential PET-MAD, search for soft phonons and shears in small supercells, with nothing relaxed (4-atom unit cell, 17 irreducible q-points): 30 s on 4 vCPUs (AMD EPYC).", "The learned potential PET-OMat, search for soft phonons and shears in small supercells, with nothing relaxed (4-atom unit cell, 17 irreducible q-points): 23 s on 4 vCPUs (AMD EPYC).", "Together these used 8.4 vCPU-hours."]}}